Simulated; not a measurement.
{"formula": "Ge", "space_group": "Fd-3m", "property": "effective masses", "method": {"name": "r²SCAN without spin–orbit coupling or phonons, as the bare bands' conductivity masses, averaged over each edge's carriers at 300 K", "program": "The DFT code and BoltzTraP2 26.3.1"}, "notes": ["The distance to the next band is the least at one k-point, among the states within 0.1 eV of the edge.", "Spin–orbit coupling splits a degenerate valence top, and in our tests on nine cubic crystals made the holes' density-of-states mass 1.8 times lighter."], "caution": "Some of these results are doubtful; see the notes after them.", "structure": {"origin_choice": 2, "cell": {"a": 5.673}, "sites": [["Ge", "8a", 0.125, 0.125, 0.125]], "relaxed_in": "r²SCAN", "starting_structure": "a measured one from the Crystallography Open Database"}, "values": {"electron_mass_mₑ": 0.087, "electron_density_of_states_mass_mₑ": 0.097, "effective_density_of_conduction_states_at_300_K_per_cm3": 7.5e+17, "conduction_bottom_at": "Γ", "distance_to_the_next_conduction_band_eV": 2.23, "hole_mass_mₑ": 0.22, "hole_density_of_states_mass_mₑ": 0.79, "effective_density_of_valence_states_at_300_K_per_cm3": 1.8e+19, "valence_top_at": "Γ", "distance_to_the_next_valence_band_eV": 0.0}, "measured": ["The measured electron mass is 0.12 mₑ, a conductivity mass (quoted by Marsusi et al., arXiv:2209.13522, 2022).", "The measured electron mass is 0.081 mₑ, transverse (quoted by Harada et al., Scientific Reports, 2025).", "The measured hole mass is 0.0427 mₑ, light (quoted by Harada et al., Scientific Reports, 2025).", "Measured: electron mass 0.08 m_e (smallest effective mass).", "Measured: electron mass 1.64 m_e (heavy electrons (larger of two masses)).", "Measured: hole mass 0.37 m_e (mean value).", "Measured: hole mass 0.3 m_e (diamond, 300 K).", "Measured: hole mass 0.34 m_e (density-of-states, split-off band included)."], "ground_state": {"method": "r²SCAN", "program": "dft", "energy_above_hull_meV_per_atom": 0, "magnetic_order": "none"}, "notes_on_the_results": {"notes": ["Three bands meet at the valence top.", "The gap of these bands, 0.37 eV, is well under HSE06's with spin–orbit coupling, 0.68, so a light band's mass is probably too light.", "The remaining notes are on the crystal's structure and ground state.", "In r²SCAN, a gap as narrow as this crystal's is often half the real one, or less."], "on_the_method": {"known_error": "These bands' gap is far from HSE06's, which our tests don't cover, and a light band's mass can then be off by a factor of two or more."}}, "run_times": {"this_property": ["r²SCAN single point with band energies, 6 runs (2 atoms, 8×8×8 k-mesh): from 2 s (bands at 47 k-points) to 5 s (bands at 320 k-points) on 4 vCPUs, summing to 22 s.", "BoltzTraP2, band interpolation and Boltzmann transport (2 atoms, 4 bands, 507 irreducible k-points): 41 s on 4 vCPUs (AMD EPYC).", "Together these used 4.2 vCPU-minutes."]}}